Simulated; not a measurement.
{"formula": "Ca3PdIn3Sn2", "space_group": "P-62m", "property": "relaxed structure and formation energy", "method": {"name": "r²SCAN", "program": "dft", "known_error": "On alloys and other crystals with few anions or none in our tests, it missed measured formation enthalpies by 0.05 eV per atom and volumes by 1.5% on average. Its competing phases and elements may have used any of our builds. Put on one zero, their energies agreed within 0.13 meV per atom in nine of ten, but about one magnetic run in fifty ended in another state."}, "notes": ["A learned potential took the relaxation's first steps, and DFT finished it. No distortion of lower symmetry was looked for, except any that an order of spins or orbitals brings, so the crystal may be unstable against one.", "The values with spin–orbit coupling rest on a further run, with no atom moved. All the others leave it out.", "The hull is built from a list of measured and predicted phases of these elements, in the same method. Most of those were relaxed by a learned potential and then loosely by DFT, which in a few left the potential's cell as it was.", "In our tests the cohesive energies of 22 transition metals missed by 0.4 eV per atom on average, and a compound carries its elements' errors in proportion.", "The states at the Fermi level are averaged over about 0.1 eV.", "Our list of phases has no other structure of this formula, so none was compared.", "r²SCAN puts grey tin, the reference for Sn, about 0.1 eV per atom too far below white tin, the metal (against the real difference in Mehl et al., arXiv:2010.07168). So a metal's formation energy can be about 0.1 eV too high for each Sn atom, as our fit to measured intermetallics also finds, with a wide scatter. That changes its energy above the hull only where elemental Sn is a competing phase."], "structure": {"cell": {"a": 7.606, "c": 4.549}, "sites": [["Ca", "3f", 0.4064, 0, 0], ["Pd", "1a", 0, 0, 0], ["In", "3g", 0.7658, 0, 0.5], ["Sn", "2d", "1/3", "2/3", 0.5]], "relaxed_in": "r²SCAN", "before_relaxation": {"source": "a calculated one from the Alexandria database", "space_group": "P-62m", "cell": {"a": 7.648, "c": 4.581}, "sites": [["Ca", "3f", 0.4067, 0, 0], ["Pd", "1a", 0, 0, 0], ["In", "3g", 0.7651, 0, 0.5], ["Sn", "2d", "1/3", "2/3", 0.5]]}}, "values": {"formation_energy_eV_per_atom": -0.683, "energy_above_hull_meV_per_atom": 0, "cohesive_energy_eV_per_atom": 3.36, "band_gap_eV": 0.0, "states_at_fermi_level_per_eV_per_atom": 0.27, "unenhanced_sommerfeld_coefficient_mJ_per_K2_per_mol_of_atoms": 0.63, "density_g_per_cm3": 5.89, "volume_Å3_per_atom": 25.33, "magnetic_order": "none", "formation_energy_with_spin_orbit_eV_per_atom": -0.686, "band_gap_with_spin_orbit_eV": 0.0, "states_at_fermi_level_with_spin_orbit_per_eV_per_atom": 0.27, "dimensions_of_bonding": 3, "is_polar": false, "nearest_neighbours_Å": {"Pd–In": 2.89, "In–Sn": 2.98, "Ca–Pd": 3.09}, "neighbours": {"Ca": "1 Pd at 3.09 Å, 4 Sn at 3.24 Å and 6 In (4 at 3.52 and 2 at 3.56 Å)", "Pd": "6 In at 2.89 Å and 3 Ca at 3.09 Å", "In": "2 Pd at 2.89 Å, 2 Sn at 2.98 Å, 2 In at 3.09 Å and 6 Ca (4 at 3.52 and 2 at 3.56 Å)", "Sn": "3 In at 2.98 Å and 6 Ca at 3.24 Å"}, "shortest_distances_of_other_pairs_Å": {"Ca–Ca": 4.0}, "lowest_mixture_of_other_formulas": [{"formula": "CaIn2", "space_group": "P6_3/mmc", "share_of_atoms": 0.333, "formation_energy_eV_per_atom": -0.594, "structure_is_from": "the Materials Project"}, {"formula": "CaSn", "space_group": "Cmcm", "share_of_atoms": 0.222, "formation_energy_eV_per_atom": -0.75, "structure_is_from": "the Materials Project"}, {"formula": "CaPdIn2", "space_group": "Cmcm", "share_of_atoms": 0.222, "formation_energy_eV_per_atom": -0.715, "structure_is_from": "the Materials Project"}, {"formula": "CaPdSn2", "space_group": "Cmcm", "share_of_atoms": 0.222, "formation_energy_eV_per_atom": -0.685, "structure_is_from": "the Materials Project"}], "energy_above_that_mixture_meV_per_atom": -7}, "notes_on_the_results": {"notes": ["The formation energy is relative to fcc Ca, fcc Pd (ferromagnetic in r²SCAN, unlike the real metal; the moments lower that metal by about 10 meV per Pd atom), tetragonal In and grey Sn.", "The relaxed crystal is itself among the listed phases, one from Alexandria.", "No moments survive from a start with parallel spins."]}, "run_times": {"relaxation_and_ground_state": ["The learned potential PET-MAD, first guess at the structure, which DFT may not use (9 atoms): 15 s on 4 vCPUs (AMD EPYC).", "r²SCAN single point, 4 runs (9 atoms): from 14 s (200 k-points, light settings) to 26 s (539 k-points) on 4 vCPUs (AMD EPYC), summing to 72 s.", "r²SCAN relaxation (9 atoms, 200 k-points, 5 steps): 28 s on 4 vCPUs (AMD EPYC).", "r²SCAN single point with band energies (9 atoms, 225 k-points, bands at 116 k-points): 15 s on 16 vCPUs (AMD EPYC).", "r²SCAN single point with density of states (9 atoms, 112 k-points, 896-point k-mesh for the density of states): 32 s on 4 vCPUs (AMD EPYC).", "r²SCAN+SOC single point with density of states (9 atoms, 112 k-points, 896-point k-mesh for the density of states): 21 s on 16 vCPUs (AMD EPYC).", "Together these used 19 vCPU-minutes."]}}